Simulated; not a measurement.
{"formula": "Ca3P2F", "space_group": "C2/c", "property": "relaxed structure and formation energy", "method": {"name": "r²SCAN", "program": "dft", "known_error": "On compounds other than oxides and halides in our tests, it missed measured formation enthalpies by 0.06 eV per atom and volumes by 1.6% on average. Its competing phases and elements may have used any of our builds. Put on one zero, their energies agreed within 0.13 meV per atom in nine of ten, but about one magnetic run in fifty ended in another state."}, "notes": ["A learned potential took the relaxation's first steps, and DFT finished it. No distortion of lower symmetry was looked for, except any that an order of spins or orbitals brings, so the crystal may be unstable against one.", "The hull is built from a list of measured and predicted phases of these elements, in the same method. Most of those were relaxed by a learned potential and then loosely by DFT, which in a few left the potential's cell as it was.", "A label such as Ca1 counts that element's sites, in the structure's order.", "The formation energy is relative to fcc Ca, black P (measured enthalpies usually start from red P or else from white P, which lies higher) and F₂ molecules.", "Our list of phases has no other structure of this formula, so none was compared.", "The gap in r²SCAN is typically 20 to 30% too narrow, by our tests."], "structure": {"cell": {"a": 5.886, "b": 13.598, "c": 13.561, "beta": 100.15}, "sites": [["Ca", "4e", 0, 0.0003, 0.25], ["Ca", "4e", 0, 0.6169, 0.25], ["Ca", "8f", 0.1826, 0.3132, 0.3743], ["Ca", "8f", 0.2417, 0.0844, 0.0149], ["P", "8f", 0.1494, 0.1936, 0.8176], ["P", "8f", 0.2384, 0.107, 0.4253], ["F", "8f", 0.2079, 0.4973, 0.3371]], "relaxed_in": "r²SCAN", "before_relaxation": {"source": "a calculated one from the Alexandria database", "space_group": "C2/c", "cell": {"a": 5.906, "b": 13.713, "c": 13.634, "beta": 100.18}, "sites": [["Ca", "4e", 0, 0.0012, 0.25], ["Ca", "4e", 0, 0.6197, 0.25], ["Ca", "8f", 0.1836, 0.3121, 0.3745], ["Ca", "8f", 0.2418, 0.0836, 0.0133], ["P", "8f", 0.1492, 0.1922, 0.8176], ["P", "8f", 0.2393, 0.1077, 0.4259], ["F", "8f", 0.2075, 0.4995, 0.3373]]}}, "values": {"formation_energy_eV_per_atom": -1.985, "energy_above_hull_meV_per_atom": 73, "cohesive_energy_eV_per_atom": 4.3, "band_gap_eV": 1.48, "gap_is_direct": false, "least_direct_gap_eV": 1.69, "density_g_per_cm3": 2.5, "volume_Å3_per_atom": 22.26, "magnetic_order": "none", "dimensions_of_bonding": 3, "is_polar": false, "nearest_neighbours_Å": {"Ca–F": 2.24, "P–P": 2.31, "Ca–P": 2.82}, "neighbours": {"Ca1": "2 F at 2.25 Å (178° apart) and 4 P (2 at 2.88 and 2 at 2.92 Å)", "Ca2": "2 F at 2.24 Å (87° apart) and 4 P (2 at 2.82 and 2 at 3.05 Å)", "Ca3": "1 F at 2.56 Å and 5 P at 2.89 to 3.10 Å", "Ca4": "1 F at 2.30 Å and 4 P at 2.87 to 3.09 Å", "P1": "1 P at 2.31 Å and 6 Ca at 2.82 to 3.10 Å", "P2": "7 Ca at 2.87 to 3.09 Å", "F": "4 Ca at 2.24 to 2.56 Å"}, "shortest_distances_of_other_pairs_Å": {"Ca–Ca": 3.31}, "lowest_mixture_of_other_formulas": [{"formula": "Ca5P4", "space_group": "Cmce", "share_of_atoms": 0.75, "formation_energy_eV_per_atom": -1.329, "structure_is_by_analogy": true}, {"formula": "CaF2", "space_group": "Fm-3m", "share_of_atoms": 0.25, "formation_energy_eV_per_atom": -4.245, "structure_is_from": "the Materials Project"}], "energy_above_that_mixture_meV_per_atom": 73}, "notes_on_the_results": {"notes": ["Through its 4 to 5 P and 1 to 2 F, each Ca shares faces with 0 to 2 Ca, edges with 5 to 8 Ca, and corners with 8 to 12 Ca (Ca–P/F–Ca 95 to 166°).", "No moments survive from a start with parallel spins.", "The band gap is indirect, from Γ to a point near k = (0.5, 0, −0.5). The least direct gap lies at a point near k = (0.38, 0.18, −0.38). Here k is in the reciprocal axes of the conventional cell."]}, "run_times": {"relaxation_and_ground_state": ["The learned potential PET-MAD, first guess at the structure, which DFT may not use (24 atoms): 16 s on 4 vCPUs (AMD EPYC).", "r²SCAN single point, 2 runs (24 atoms): 12 s (24 k-points, spin-polarised) and 15 s (80 k-points) on 16 vCPUs (AMD EPYC).", "r²SCAN relaxation (24 atoms, 24 k-points, 5 steps): 13 s on 16 vCPUs (AMD EPYC).", "r²SCAN single point with band energies, 4 runs (24 atoms, 24 k-points): from 10 s (bands at 15 k-points) to 18 s (bands at 45 k-points) on 16 vCPUs (AMD EPYC), summing to 55 s.", "Together these used 26 vCPU-minutes."]}}